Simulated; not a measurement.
{"formula": "Mg2PN3", "space_group": "Cmc2_1", "property": "core-level shift in X-ray photoemission", "of": {"line": "P 2p", "reference": "CoP, in space group 62"}, "method": {"name": "r²SCAN without spin–orbit coupling, with a core electron taken out of one atom in a supercell of 72 atoms, and the valence electrons relaxed (ΔSCF). Our own script subtracts the reference crystal's result", "program": "VASP 6.6.1, with our DFT code and pydefect 0.10.1 for a charged supercell's images", "known_error": "In our tests on 31 lines of mostly covalent crystals with a gap and no oxygen or halogen, it missed the measured shifts by 0.3 eV on average, usually too high, and by about 0.9 in diamond, AlN and ZnS, while in ionic oxides most shifts were about 1 eV too high."}, "notes": ["The hole leaves the supercell charged. The screening part includes a correction of +0.56 eV for its periodic images, with the electrons' permittivity of 3.9 to 4.0 that our DFT code gives in r²SCAN.", "Counted from the valence band's top, as the known error's measurements of such crystals are too, a shift tells as much of that top as of the atom's charge. Counted from the Fermi level, as most spectra are, the line would lie higher by up to that top's real distance from the conduction band. The top is r²SCAN's, whose error differs between kinds of state, so a small shift between two crystals with unlike tops may be the functional's.", "A positive shift is a higher binding energy than the reference's. The initial-state part is from the level's depth in the ground state, and the screening part is positive where the hole is screened less well than in the reference. Satellites, vibrations and surfaces are left out.", "The level's depth is from the crystal's own cell, and the screening part from two runs of the supercell with the same settings, with the hole and without. There the hole's atom is a species of its own, and the others may have softer PAW files.", "The reference was calculated at its measured structure.", "The remaining notes are on the crystal's structure and ground state.", "The gap in r²SCAN is typically 20 to 30% too narrow, by our tests."], "structure": {"cell": {"a": 9.723, "b": 5.653, "c": 4.708}, "sites": [["Mg", "8b", 0.1633, 0.1662, 0], ["P", "4a", 0, 0.338, 0.478], ["N", "4a", 0, 0.3901, 0.1236], ["N", "8b", 0.1405, 0.1968, 0.5498]], "relaxed_in": "r²SCAN", "starting_structure": "a calculated one from the Materials Project"}, "values": {"binding_energy_from_the_valence_band_top_eV": 131.24, "binding_energy_shift_eV": 1.74, "initial_state_part_eV": -0.26, "screening_part_eV": 1.99, "counted_from": "the valence band's top", "reference_counted_from": "the Fermi level"}, "ground_state": {"method": "r²SCAN", "program": "our DFT code", "energy_above_hull_meV_per_atom": 0, "magnetic_order": "none"}, "run_times": {"this_property": ["Our DFT code, r²SCAN DFPT permittivity and Born charges with their ground state (12 atoms, 72 k-points, further k-points of its own for the field's response): 5 s on 16 vCPUs (AMD EPYC).", "pydefect, image-charge correction: 2 s on 4 vCPUs (Intel Xeon).", "Its runs, timed or not, include those on its reference."]}}